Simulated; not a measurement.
{"formula": "Ca2Pt3As", "space_group": "R-3m", "property": "electric field gradients and quadrupole couplings", "method": {"name": "r²SCAN", "program": "dft", "known_error": "In our tests on 74 crystals, 83 quadrupole couplings of various elements lay typically 10% from the measured ones, and within 25% four times in five, though small ones can be far off."}, "notes": ["The gradients are for atoms at rest. Vzz is the tensor's principal value of largest size. A coupling is the size of eQVzz/h, for the isotope's tabulated quadrupole moment Q (Stone, IAEA, INDC(NDS)-0833, 2021).", "Spin–orbit coupling is left out, which can move the gradients at and beside Pt. In our tests it moved some heavy elements' by next to nothing, and Bi's in Bi₂Se₃ by over half."], "caution": "Some of these results are doubtful; see the notes after them.", "structure": {"cell": {"a": 5.547, "c": 12.56}, "sites": [["Ca", "6c", 0, 0, 0.3753], ["Pt", "9d", 0.5, 0, 0.5], ["As", "3a", 0, 0, 0]], "relaxed_in": "r²SCAN", "starting_structure": "a calculated one from the Alexandria database"}, "values": {"sites": {"Ca": {"Vzz_1e21_V_per_m2": -1.04, "asymmetry": 0.0, "isotope": "43Ca", "quadrupole_coupling_size_MHz": 1.03, "highest_NQR_line_MHz": 0.22}, "Pt": {"Vzz_1e21_V_per_m2": null}, "As": {"Vzz_1e21_V_per_m2": 10.1, "asymmetry": 0.0, "Vzz_axis": "along c", "isotope": "75As", "quadrupole_coupling_size_MHz": 75.6, "highest_NQR_line_MHz": 37.8}}}, "ground_state": {"method": "r²SCAN", "program": "dft", "energy_above_hull_meV_per_atom": 116, "magnetic_order": "none"}, "notes_on_the_results": {"notes": ["In 10²¹ V/m², Vzz comes out as −20.2 (asymmetry 0.75) at Pt. That isn't given as a value, since it's what is left of large parts that cancel, on which our codes have disagreed.", "By Löwdin's projections, As's p orbital along the axis of Vzz holds 1.11 electrons, and the two across it 1.25 each on average. These counts move charge from anions to cations, so they compare only between sites with like neighbours, and to about 0.03 electron. In our tests an imbalance of under 0.2 electron followed the gradient poorly.", "At Ca, a coarser mesh of k-points may change the gradient by up to a quarter, or by 0.04 × 10²¹ V/m² where it is small."]}, "run_times": {"this_property": ["r²SCAN single point with electric field gradients (6 atoms, 16×16×16 k-mesh): 31 s on 16 vCPUs (Intel Xeon).", "r²SCAN single point with electric field gradients (6 atoms, 12×12×12 k-mesh): 25 s on 4 vCPUs (Intel Xeon).", "r²SCAN single point (6 atoms, 1,024 k-points): 20 s on 4 vCPUs (Intel Xeon).", "Together these used 11 vCPU-minutes."]}}